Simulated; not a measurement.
{"formula": "YPt6Ga", "space_group": "P4/mmm", "property": "plasma frequency and Fermi velocity", "method": {"name": "r²SCAN", "program": "The DFT code and BoltzTraP2 26.3.1", "known_error": "In our tests on 28 metals, its plasma frequencies missed the measured ones by 13% in the median and were mostly too high, most of all in the magnets Fe and FeSn, at 1.7 and 2.6 times the measured."}, "notes": ["BoltzTraP2 interpolated the bands from 2465 irreducible k-points. The sums over the Fermi surface are at 300 K, without spin–orbit coupling. The plasma frequency is Drude's, unscreened. All electrons are taken to have one mean free path λ, which isn't calculated. Correlations that make electrons heavier are left out."], "values": {"plasma_frequency_eV": 4.3, "rms_fermi_velocity_1e5_m_per_s": 4.0, "resistivity_times_mean_free_path_1e-16_ohm_m2": 12.2, "lowest_plasma_frequency_eV": 4.21, "highest_plasma_frequency_eV": 4.34, "resistivity_times_mean_free_path_along_best_axis_1e-16_ohm_m2": 12.0, "resistivity_times_mean_free_path_along_worst_axis_1e-16_ohm_m2": 12.8}, "structure": {"cell": {"a": 4.036, "c": 7.899}, "sites": [["Y", "1a", 0, 0, 0], ["Pt", "1c", 0.5, 0.5, 0], ["Pt", "1d", 0.5, 0.5, 0.5], ["Pt", "4i", 0, 0.5, 0.2657], ["Ga", "1b", 0, 0, 0.5]], "relaxed_in": "r²SCAN", "starting_structure": "a calculated one from the Alexandria database"}, "ground_state": {"method": "r²SCAN", "program": "dft", "energy_above_hull_meV_per_atom": 17, "magnetic_order": "none"}, "notes_on_the_results": {"notes": ["The plasma frequency is 4.34 eV in the ab plane and 4.21 along c, with a root mean square of 4.30. On their own k-mesh, these sums have 0.71 states per eV and atom at the Fermi level.", "The resistivity times λ is 12.0 × 10⁻¹⁶ Ω m² in the ab plane and 12.8 along c, with a harmonic mean of 12.2."]}, "run_times": {"this_property": ["r²SCAN single point with band energies, 2 runs (8 atoms, 384 k-points): 13 s (bands at 65 k-points) and 15 s (bands at 160 k-points) on 4 vCPUs (AMD EPYC).", "r²SCAN single point with band energies, 8 runs (8 atoms, 384 k-points): from 11 s (bands at 320 k-points) to 19 s (bands at 1,232 k-points) on 16 vCPUs (AMD EPYC), summing to 1.9 min.", "BoltzTraP2, band interpolation and Boltzmann transport, 5 runs (8 atoms, 8 bands): from 6 s (369 irreducible k-points) to 51 s (2,465 irreducible k-points) on 4 vCPUs (AMD EPYC), summing to 82 s.", "Together these used 37 vCPU-minutes."]}}